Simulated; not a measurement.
{"formula": "Rb2Ge2Se5", "space_group": "C2/c", "property": "effective masses", "method": {"name": "r²SCAN+rVV10 without spin–orbit coupling or phonons, as the bare bands' conductivity masses, averaged over each edge's carriers at 300 K", "program": "The DFT code and BoltzTraP2 26.3.1", "known_error": "In our tests against HSE06 with spin–orbit coupling, r²SCAN's mean masses were 8% off for the electrons of 12 semiconductors and 13% off for the holes of nine, which were mostly too light."}, "notes": ["A carrier's mass is the harmonic mean over directions.", "The distance to the next band is the least at one k-point, among the states within 0.1 eV of the edge.", "Coordinates of k are in the reciprocal axes of the conventional cell.", "The remaining notes are on the crystal's structure and ground state.", "The gap in r²SCAN+rVV10 is typically 20 to 30% too narrow, by our tests."], "caution": "The crystal's structure or ground state is in some doubt; see the notes after the results.", "structure": {"cell": {"a": 16.034, "b": 16.036, "c": 9.392, "beta": 106.86}, "sites": [["Rb", "8f", 0.1343, 0.0742, 0.1225], ["Rb", "8f", 0.1556, 0.3654, 0.3891], ["Ge", "8f", 0.0683, 0.2025, 0.6165], ["Ge", "8f", 0.1074, 0.3736, 0.9096], ["Se", "4e", 0, 0.5387, 0.25], ["Se", "4e", 0, 0.8888, 0.25], ["Se", "8f", 0.0417, 0.2843, 0.05], ["Se", "8f", 0.1223, 0.1228, 0.4656], ["Se", "8f", 0.1789, 0.2858, 0.7743], ["Se", "8f", 0.2113, 0.4489, 0.0735]], "relaxed_in": "r²SCAN+rVV10", "starting_structure": "a calculated one from the Materials Project"}, "values": {"electron_mass_mₑ": 0.45, "electron_masses_by_direction_mₑ": {"at 4° from a": 0.36, "along b": 0.37, "at 4° from the normal to the ab plane": 0.8}, "electron_density_of_states_mass_mₑ": 0.42, "effective_density_of_conduction_states_at_300_K_per_cm3": 6.9e+18, "conduction_bottom_at": "Γ", "distance_to_the_next_conduction_band_eV": 0.08, "hole_mass_mₑ": 2.1, "hole_masses_by_direction_mₑ": {"at 8° from the normal to the bc plane": 1.6, "along b": 1.8, "at 8° from c": 4.7}, "hole_density_of_states_mass_mₑ": 4.4, "effective_density_of_valence_states_at_300_K_per_cm3": 2.3e+20, "valence_top_at": "near k = (0.04, 0, −0.47)", "distance_to_the_next_valence_band_eV": 0.0}, "ground_state": {"method": "r²SCAN+rVV10", "program": "dft", "energy_above_hull_meV_per_atom": 0, "magnetic_order": "none"}, "notes_on_the_results": {"notes": ["The valence band comes within 0.02 eV of its top at Γ too.", "The remaining notes are on the crystal's structure and ground state.", "Learned potentials relaxed some other structures of this formula and put them higher, and DFT didn't calculate them, so one may still be lower."]}, "run_times": {"this_property": ["r²SCAN+rVV10 single point with band energies, 7 runs (36 atoms, 12 k-points): from 16 s (bands at 1 k-point) to 3.7 min (bands at 320 k-points) on 16 vCPUs, summing to 14 min.", "BoltzTraP2, band interpolation and Boltzmann transport (36 atoms, 15 bands, 524 irreducible k-points): 10 s on 4 vCPUs (AMD EPYC).", "Together these used 3.9 vCPU-hours."]}}